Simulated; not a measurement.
{"formula": "Cu4Ga3AlSe8", "space_group": "P1", "property": "piezoelectric response", "method": {"name": "r²SCAN, from the Berry phases and stresses of strained cells, the Born charges and the vibrations at Γ, at 0 K", "program": "dft", "known_error": "In our tests of r²SCAN on three crystals like wurtzite, d₃₃ was 2 to 20% from the measured one, and a soft crystal's coefficients, or those whose electrons' and atoms' parts largely cancel, can be much further off."}, "notes": ["The coefficients are the independent ones of one domain, in Voigt's notation, with x along a and y in the plane of a and b. e is for a held strain, and d for a free crystal. Both change sign in the inverted crystal.", "The remaining notes are on the crystal's structure and ground state.", "r²SCAN puts Cu's and Ag's filled d levels too high, so such a compound's gap is typically 0.6 to 1.1 eV too narrow, and can close."], "caution": "Some of these results are doubtful; see the notes after them.", "structure": {"cell": {"a": 5.605, "b": 6.813, "c": 10.452, "alpha": 89.42, "beta": 74.45, "gamma": 65.71}, "sites": [["Cu", "1a", 0, 0, 0], ["Cu", "1a", 0.1232, 0.1251, 0.6245], ["Cu", "1a", 0.4986, 0.4992, 0.4999], ["Cu", "1a", 0.6257, 0.624, 0.1252], ["Ga", "1a", 0.3736, 0.3749, 0.8749], ["Ga", "1a", 0.7487, 0.7499, 0.7501], ["Ga", "1a", 0.8751, 0.8743, 0.3748], ["Al", "1a", 0.2499, 0.2493, 0.2497], ["Se", "1a", 0.0655, 0.812, 0.5624], ["Se", "1a", 0.1893, 0.9377, 0.1865], ["Se", "1a", 0.3076, 0.0626, 0.812], ["Se", "1a", 0.435, 0.1882, 0.4369], ["Se", "1a", 0.5621, 0.3117, 0.0637], ["Se", "1a", 0.688, 0.4356, 0.6857], ["Se", "1a", 0.8131, 0.5594, 0.3124], ["Se", "1a", 0.9346, 0.6895, 0.9395]], "relaxed_in": "r²SCAN", "starting_structure": "a guess, made by putting other elements into another crystal's structure, and relaxing or resizing it with learned potentials"}, "values": {"largest_longitudinal_e_C_per_m2": 0.02, "largest_longitudinal_d_pC_per_N": 0.2, "largest_shear_d_pC_per_N": 0.6, "size_of_hydrostatic_d_pC_per_N": 0.0, "largest_longitudinal_g_mV_m_per_N": 2.4, "largest_thickness_coupling_k2_percent": 0.0, "largest_shear_thickness_coupling_k2_percent": 0.0, "largest_clamped_film_e31f_C_per_m2": 0.02, "largest_harvesting_figure_GPa": 0.01, "e_C_per_m2": {"e11": 0.0, "e12": 0.0, "e13": 0.0, "e14": 0.0, "e15": 0.01, "e16": -0.01, "e21": -0.01, "e22": 0.01, "e23": 0.0, "e24": 0.01, "e25": 0.02, "e26": 0.01, "e31": 0.0, "e32": 0.01, "e33": -0.01, "e34": 0.01, "e35": -0.01, "e36": 0.0}, "d_pC_per_N": {"d11": 0.0, "d12": 0.0, "d13": 0.0, "d14": 0.1, "d15": 0.2, "d16": -0.3, "d21": -0.1, "d22": 0.1, "d23": 0.1, "d24": 0.2, "d25": 0.4, "d26": 0.2, "d31": 0.1, "d32": 0.1, "d33": -0.2, "d34": 0.1, "d35": -0.2, "d36": -0.1}}, "ground_state": {"method": "r²SCAN", "program": "dft", "energy_above_hull_meV_per_atom": 1, "magnetic_order": "none"}, "notes_on_the_results": {"notes": ["Elastic constants, with the atoms free and no field: C₁₁ = 96.8, C₁₂ = 57.2, C₁₃ = 56.4, C₂₂ = 113, C₂₃ = 41.9, C₃₃ = 113, C₄₄ = 28.3, C₅₅ = 43.9 and C₆₆ = 43.9 GPa, among others.", "The longitudinal e is largest in size along (x, y, z) = (−0.79, −0.44, 0.43), at +0.02 C/m². Of that, +0.34 comes from the electrons with the atoms held, and −0.32 from the atoms' shifts.", "A plate's most nearly longitudinal thickness vibration has a coupling k² of under 0.1%, however the plate is cut. A shear thickness vibration's k² is under 0.1% in any cut.", "In a film that its substrate holds in the plane, the transverse coefficient e₃₁,f, which is the charge on its faces for a stretch in the plane, is up to 0.02 C/m² in size, with the film's normal along (x, y, z) = (0.28, 0.85, 0.45). The harvesting figure e₃₁,f²/ε is under 0.1 GPa.", "In size, the largest longitudinal d is 0.2 pC/N, along (x, y, z) = (−0.79, −0.46, 0.40). The largest voltage coefficient g of a plate with electrodes on its faces, which is d over the free crystal's permittivity, both along its normal, is 2.4 mV m/N, along (x, y, z) = (−0.80, −0.45, 0.40). The largest shear coefficient of any cut is 0.6 pC/N in size, with the field along (x, y, z) = (0.00, −0.90, 0.44), and the shear in the plane normal to the field. The hydrostatic coefficient, which is the polarisation that an equal pressure on all sides gives, is 0.0 pC/N in size.", "No total e here reaches 0.1 C/m², and two programs' values can differ by 0.02 C/m², so e and the figures that follow from it are rough."]}, "run_times": {"this_property": ["r²SCAN DFPT Γ-point phonons, permittivity and Born charges with their ground state (16 atoms, 126 k-points, further k-points of its own for the field's response): 11 min on 16 vCPUs (AMD EPYC).", "r²SCAN single point with Berry-phase polarisation, 13 runs (16 atoms, 280 k-points): 51 s to 1.7 min each on 16 vCPUs (AMD EPYC), summing to 16 min.", "Together these used 7.4 vCPU-hours."]}}